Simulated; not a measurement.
{"formula": "SrIrPdGaSn", "space_group": "P4/nmm", "property": "Bader charges", "method": {"name": "r²SCAN, with Bader's analysis of the density", "program": "our DFT code", "known_error": "In our tests on over 100 crystals, our DFT code's and VASP's mean charges of an element differed by 0.01 e in the median, and by about 0.3 e at most, in perchlorates, where our DFT code's match a calculation with all the electrons."}, "notes": ["A Bader charge is not an oxidation state: in a salt it's usually smaller, and in an alloy it also counts how the atoms share the space.", "Our own script averages the atoms' charges, and gives any maximum of the density on a bond between two like atoms of a non-metal or metalloid to those atoms.", "Electrons between the atoms, as in an electride, count as an atom's unless the density has a maximum there.", "The values leave out spin–orbit coupling."], "values": {"mean_charges_e": {"Sr": 1.43, "Ir": -1.48, "Pd": -0.74, "Ga": 0.27, "Sn": 0.52}, "mean_basin_volumes_Å3": {"Sr": 18.3, "Ir": 27.9, "Pd": 22.4, "Ga": 16.4, "Sn": 20.1}}, "structure": {"origin_choice": 2, "cell": {"a": 4.55, "c": 10.16}, "sites": [["Sr", "2c", 0.25, 0.25, 0.2354], ["Ir", "2c", 0.25, 0.25, 0.6394], ["Pd", "2a", 0.75, 0.25, 0], ["Ga", "2c", 0.25, 0.25, 0.8822], ["Sn", "2b", 0.75, 0.25, 0.5]], "relaxed_in": "r²SCAN", "starting_structure": "a calculated one from the Open Quantum Materials Database"}, "ground_state": {"method": "r²SCAN", "program": "our DFT code", "energy_above_hull_meV_per_atom": 51, "magnetic_order": "none"}, "run_times": {"this_property": ["Our DFT code, r²SCAN single point with Bader charges (10 atoms, 432 k-points): 17 s on 4 vCPUs (AMD EPYC)."]}}